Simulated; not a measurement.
{"formula": "Ba2HgCrO6", "space_group": "P-1", "property": "orbital make-up of the electronic states", "method": {"name": "r²SCAN, with Löwdin's projections of the states", "program": "our DFT code", "known_error": "In our tests on 61 crystals, our DFT code and VASP agreed within 0.05 eV on a centre and 1 point on a share nine times in ten, but another choice of orbitals often changes a share by 10 to 60% of itself, and typically moves a centre by 0.1 eV, or by 0.3 for an early metal's d and 0.7 for a metal's p."}, "notes": ["Our DFT code projects the states on free atoms' orbitals, made orthogonal by Löwdin's method, and our own script averages over energy, so counts and shares are approximate.", "A shell's centre is the mean energy of the middle 80% of its filled states, over all its element's atoms, and its marks are the means around their 10% and 90% points. Its count includes its share of the bonds, so a formally empty shell has one too.", "What a shell has below the lowest energy that is counted, as in the 2s bands of N, O and F, is left out, so its count can be short.", "Energies are from the valence-band top, and states are counted down to −12 eV, or −17 for Ba 5p and Hg 5d. A shell may have gaps between its marks, so its centre is a mean and needn't be a level. Weight in a distant band can pull a mark far out, and the centre too.", "The shares of the highest filled and the lowest empty state are means over any states that are degenerate with them. Those within 0.3 eV can differ, since a flatter band nearby can outweigh that state.", "The rest of the states lies in shells that aren't named, such as most elements' outer s, or in no orbital, as between the atoms. Most metals' empty p shells aren't projected on, so their neighbours' counts and shares take in part of that weight.", "The empty d shell of Ba is projected on for the shares, and not for the counts.", "The d shell of Ba is wide enough to take in part of the neighbours' states, so its weight in the filled states can be too high.", "These states are calculated without spin–orbit coupling, which would split Ba 5p and Hg 5d.", "The remaining notes are on the crystal's structure and ground state.", "The gap in r²SCAN is typically 20 to 30% too narrow, by our tests."], "structure": {"cell": {"a": 6.434, "b": 7.441, "c": 8.321, "alpha": 83.64, "beta": 85.1, "gamma": 68.18}, "sites": [["Ba", "2i", 0.2122, 0.223, 0.1212], ["Ba", "2i", 0.245, 0.2685, 0.6311], ["Hg", "2i", 0.2807, 0.7133, 0.1302], ["Cr", "2i", 0.2655, 0.7942, 0.6225], ["O", "2i", 0.0406, 0.6094, 0.1304], ["O", "2i", 0.1106, 0.6685, 0.589], ["O", "2i", 0.1515, 0.9245, 0.7756], ["O", "2i", 0.2881, 0.9409, 0.4652], ["O", "2i", 0.4773, 0.3503, 0.3372], ["O", "2i", 0.4908, 0.1693, 0.8731]], "relaxed_in": "r²SCAN", "starting_structure": "a calculated one from the Open Quantum Materials Database"}, "values": {"filled_shells": {"Ba 5p": {"electrons_per_atom": 5.9, "centre_eV": -10.89, "lower_mark_eV": -11.1, "upper_mark_eV": -9.9}, "Hg 5d": {"electrons_per_atom": 9.6, "centre_eV": -5.85, "lower_mark_eV": -6.3, "upper_mark_eV": -4.3}, "Cr 3d": {"electrons_per_atom": 3.9, "centre_eV": -4.96, "lower_mark_eV": -5.3, "upper_mark_eV": -4.6}, "O 2p": {"electrons_per_atom": 5.0, "centre_eV": -2.8, "lower_mark_eV": -5.2, "upper_mark_eV": -0.7}}, "shares_within_0.3_eV_of_the_valence_band_top_percent": {"O 2p": 82, "Hg 5d": 8, "Ba 5d": 5, "the rest": 4}, "shares_within_0.3_eV_of_the_conduction_band_bottom_percent": {"Cr 3d": 54, "O 2p": 38, "Ba 5d": 3, "the rest": 5}, "shares_of_the_highest_filled_state_percent": {"O 2p": 85, "Hg 5d": 8, "Ba 5d": 3, "the rest": 4}, "shares_of_the_lowest_empty_state_percent": {"Cr 3d": 54, "O 2p": 35, "Ba 5d": 4, "the rest": 7}}, "ground_state": {"method": "r²SCAN", "program": "our DFT code", "energy_above_hull_meV_per_atom": 17, "magnetic_order": "none"}, "notes_on_the_results": {"notes": ["The highest energy at which Ba 5p holds most of the states is −10.44 eV, and the next band begins 4.00 eV above that."]}, "run_times": {"this_property": ["Our DFT code, r²SCAN single point with density of states, 2 runs (20 atoms, 60 k-points, 560-point k-mesh for the density of states): 1.8 to 2.0 min each on 16 vCPUs (Intel Xeon).", "Of these, the runs added for the analysis of the shells (methods run: r²SCAN) used 32 vCPU-minutes.", "Of these, the runs added for the analysis of the band edges (methods run: r²SCAN) used 29 vCPU-minutes.", "A calculation may also rest on runs that weren't added for it."]}}